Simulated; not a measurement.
{"formula": "Rb2Ag2ThTe4", "space_group": "C2/m", "property": "spin–orbit splittings at the band edges", "method": {"name": "r²SCAN with spin–orbit coupling", "program": "dft", "known_error": "In our tests on 11 semiconductors with no atom heavier than tellurium, r²SCAN's split-off energies were typically 5% under the measured ones (in Carrier and Wei, arXiv:cond-mat/0403409), while its gaps are usually too narrow, and its spin splittings have had only one test against measurement (Sakano et al., arXiv:1205.3005)."}, "notes": ["The bands, and so the gap, were made self-consistent with spin–orbit coupling, with no atom moved.", "The crystal has an inversion, which with time reversal keeps every level twofold, so no band's spins are split.", "The remaining notes are on the crystal's structure and ground state.", "r²SCAN+rVV10 puts Cu's and Ag's filled d levels too high, so such a compound's gap is typically 0.6 to 1.1 eV too narrow, and can close."], "caution": "Some of these results are doubtful; see the notes after them.", "values": {"r²SCAN_gap_without_the_coupling_eV": 0.96, "r²SCAN_gap_with_the_coupling_eV": 0.89, "valence_top_at": "Γ", "conduction_bottom_at": "Γ", "valence_spin_splitting_meV": 0, "valence_spin_splitting_coefficient_α_eV_Å": 0, "conduction_spin_splitting_meV": 0, "conduction_spin_splitting_coefficient_α_eV_Å": 0}, "structure": {"cell": {"a": 16.466, "b": 4.545, "c": 8.642, "beta": 109.68}, "sites": [["Rb", "4i", 0.135, 0, 0.5706], ["Ag", "4i", 0.3157, 0, 0.0103], ["Th", "2a", 0, 0, 0], ["Te", "4i", 0.1981, 0, 0.1963], ["Te", "4i", 0.4853, 0, 0.2427]], "relaxed_in": "r²SCAN+rVV10", "starting_structure": "a calculated one from the Alexandria database"}, "ground_state": {"method": "r²SCAN+rVV10", "program": "dft", "energy_above_hull_meV_per_atom": 0, "magnetic_order": "none"}, "notes_on_the_results": {"notes": ["Without the coupling, the valence edge at Γ has three levels within 834 meV. With it, the second pair of levels there lies 478 meV lower than the first, and the third 978 meV lower. The closest fit to one threefold level has a split-off energy of 449 meV. That doesn't count as a value, since levels so far apart may be unrelated, and fit by chance.", "Without the coupling, the conduction edge isn't a threefold level that lies clear of the other bands, so it gets no split-off energy."]}, "run_times": {"this_property": ["r²SCAN single point, 2 runs (9 atoms): 15 s (36 k-points) and 39 s (128 k-points) on 4 vCPUs (Intel Xeon).", "r²SCAN single point with band energies (9 atoms, 80 k-points, bands at 141 k-points): 11 s on 16 vCPUs (AMD EPYC).", "r²SCAN single point with band energies (9 atoms, 80 k-points, bands at 5 k-points): 36 s on 4 vCPUs (Intel Xeon).", "r²SCAN+SOC single point with band energies (9 atoms, 60 k-points, with a search for the band edges over many further k-points): 35 s on 16 vCPUs (Intel Xeon).", "Together these used 18 vCPU-minutes."]}}